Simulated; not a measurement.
{"formula": "LaY7O12", "space_group": "C2/c", "property": "point defect", "of": {"defect": "O vacancy", "site": ["O", "8f", 0.1278, 0.3584, 0.0296]}, "method": {"name": "HSE06 supercell at one k-point, with the atoms held where r²SCAN left them after a search in PBEsol, and corrected for its size", "program": "VASP 6.6.1, with our DFT code for the band gap and the permittivities, and pydefect 0.10.1 for the correction", "known_error": "Seven anion vacancies' levels were 0.5 eV from measured ones on average."}, "notes": ["Each charge's spin was chosen in PBEsol, at a k-point that splits degenerate levels, so a higher one may be the true one.", "The remaining notes are on the crystal's structure and ground state.", "The gap in r²SCAN is typically 20 to 30% too narrow, by our tests."], "caution": "Some of these results are doubtful; see the notes after them.", "structure": {"cell": {"a": 15.083, "b": 10.706, "c": 10.697, "beta": 134.75}, "sites": [["La", "4a", 0, 0, 0], ["Y", "4b", 0, 0.5, 0], ["Y", "4e", 0, 0.2235, 0.25], ["Y", "4e", 0, 0.7151, 0.25], ["Y", "8f", 0.2194, 0.2513, 0.721], ["Y", "8f", 0.2463, 0.4982, 0.5269], ["O", "8f", 0.0967, 0.3718, 0.4577], ["O", "8f", 0.1067, 0.1333, 0.7555], ["O", "8f", 0.1278, 0.3584, 0.0296], ["O", "8f", 0.1333, 0.1453, 0.2381], ["O", "8f", 0.1407, 0.404, 0.7699], ["O", "8f", 0.1463, 0.107, 0.5146]], "relaxed_in": "r²SCAN", "starting_structure": "an ordered model of a disordered alloy, made by putting other elements into a structure from the Materials Project or the Crystallography Open Database and relaxing it with the learned potential PET-OMat"}, "values": {"host_band_gap_eV": 5.57, "stable_charges": [2, 1, 0, -1, -2], "transition_levels": [{"charges": "+2/+1", "above_valence_band_eV": 3.08, "below_conduction_band_eV": 2.49}, {"charges": "+1/0", "above_valence_band_eV": 4.12, "below_conduction_band_eV": 1.45}, {"charges": "0/-1", "above_valence_band_eV": 5.16, "below_conduction_band_eV": 0.41}, {"charges": "-1/-2", "above_valence_band_eV": 5.43, "below_conduction_band_eV": 0.14}]}, "ground_state": {"method": "r²SCAN", "program": "our DFT code", "energy_above_hull_meV_per_atom": 13, "magnetic_order": "none"}, "notes_on_the_results": {"notes": ["Charges from +2 to −2 were calculated, in a supercell of 80 atoms whose images lie 10.7 Å apart. There, at one mean-value k-point, away from Γ, VASP relaxed 13 defect structures with PBEsol, and then, with r²SCAN, the best at each charge that the defect held. A relaxation stops, often at its first step in the second functional, once it is predicted to gain under 4 meV more in the first or 8 meV in the second, and that gain is counted. One that runs out of steps may have up to 50 meV left. The size correction (after Kumagai and Oba) uses a static permittivity of 13.7 to 13.8 by axis. Of three sites it is on the one that is lowest at a charge of +2, by 0.07 and 0.09 eV in PBEsol. Its other charges were started only there, and on another site its levels may differ. Of the six sites that O has, only three were calculated.", "VASP then ran HSE06 on five of the defect's structures and on the perfect cell, with the atoms held. Those are the states that were stable in r²SCAN or might become so, and the hybrid hasn't tested any other charge. The valence-band top is the perfect cell's highest level, moved by r²SCAN's step from its k-point to the true top, and the gap of 5.6 eV is HSE06's by our DFT code.", "As the Fermi level rises through the gap, the defect's charge goes from +2 to +1, then 0, then −1, then −2. (+2/+1) lies 3.08 eV above the valence-band top and 2.49 eV below the conduction-band bottom. (+1/0) lies 4.12 eV above the valence-band top and 1.45 eV below the conduction-band bottom. (0/−1) lies 5.16 eV above the valence-band top and 0.41 eV below the conduction-band bottom. (−1/−2) lies 5.43 eV above the valence-band top and 0.14 eV below the conduction-band bottom.", "Counting from the valence-band top, the study from r²SCAN's energies, in the same gap, has (+2/+1) at 3.03 eV; (+1/0) at 4.13 eV; (0/−1) at 5.10 eV; (−1/−2) at 5.34 eV.", "At a charge of +2, its 4 nearest Y (at first 2.27 to 2.37 Å away) move about 0.25 Å outwards. At a charge of +1, with one unpaired electron and 77% of the atoms' spin on four Y, its 4 nearest Y (at first 2.27 to 2.37 Å away) move about 0.15 Å outwards. At a charge of 0, its 4 nearest Y (at first 2.27 to 2.37 Å away) move about 0.05 Å outwards. At a charge of −1, with one unpaired electron and 72% of the atoms' spin on one La and three Y, its 4 nearest Y (at first 2.27 to 2.37 Å away) move by up to 0.2 Å outwards. At a charge of −2, with two unpaired electrons and 70% of the atoms' spin on five Y and two La, its 4 nearest Y (at first 2.27 to 2.37 Å away) move about 0.05 Å outwards.", "Much of the conduction-band bottom lies on La, whose 4f levels r²SCAN misplaces, so the defect's levels are less sure than usual. That near the conduction-band bottom, and at so high a charge, (−1/−2) may not lie in the gap at all, given the error of the correction for the cell's size.", "HSE06 often makes so wide a gap too narrow, by a few tenths of an eV or, in the widest, by over 2 eV, so levels may lie further from one edge or both than is given, and one just inside the true gap may be missed."]}, "run_times": {"this_property": ["Our DFT code, r²SCAN single point (40 atoms, 24 k-points): 9 s on 16 vCPUs (AMD EPYC).", "Our DFT code, HSE06 single point with band energies (40 atoms, 2×2×2 k-mesh, bands at 3 k-points): 4.6 min on 16 vCPUs (AMD EPYC).", "Our DFT code, r²SCAN single point with band energies (40 atoms, 32 k-points, bands at 4 k-points): 17 s on 16 vCPUs (AMD EPYC).", "Our DFT code, r²SCAN DFPT Γ-point phonons, permittivity and Born charges with their ground state (40 atoms, 24 k-points, further k-points of its own for the field's response): 3.0 min on 16 vCPUs (AMD EPYC).", "pydefect, finite-size charge corrections, 19 runs: 2 to 4 s each on 4 vCPUs, summing to 45 s.", "Its runs, timed or not, include those on the perfect crystal, and the semilocal search for the defect's structures."]}}